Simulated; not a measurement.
{"formula": "Ba5Bi2OS", "space_group": "P4/mmm", "property": "phonon spectrum", "method": {"name": "harmonic phonons by finite displacements in r²SCAN+rVV10", "program": "Our DFT code for the forces and phonopy 4.13 for the interpolation, with our own scripts for the force constants and sums", "known_error": "In our tests of r²SCAN, 11 of 136 crystals with a measured structure had an imaginary mode, and in 7 crystals whose lowest mode was at 20i to 73i cm⁻¹, VASP's lay within 9 cm⁻¹ of it."}, "notes": ["The force constants are from frozen waves at 6 distinct wavevectors, on a superlattice that is at least 10 Å across.", "The LO–TO splitting is from Born charges and ε∞ found by perturbation theory in our DFT code with r²SCAN.", "The optical frequencies at Γ are without the shift of the longitudinal modes.", "The zone's boundary is listed only where a wave doubles the cell.", "The dispersion's lines are in the reciprocal axes of the conventional cell, and run from Γ up to the wave that doubles the primitive cell. A point with * is interpolated, which is least sure for the lowest branches, and can make a real mode imaginary. At ζ = 0 the longitudinal modes have their shift for that direction.", "A negative frequency is an imaginary one.", "The vibrations are calculated without spin–orbit coupling, which can shift them with such heavy atoms.", "The remaining notes are on the crystal's structure and ground state.", "The ground state's two gaps alone don't show whether spin–orbit coupling has inverted the bands.", "Without spin–orbit coupling, the gap in r²SCAN+rVV10 of a compound of Pb, Bi or Po can be far wider than the real one, as it is in PbTe and Bi₂Te₃.", "With spin–orbit coupling a gap in r²SCAN+rVV10 is usually too narrow, unless the bands are inverted, so it needn't be nearer the real one than the gap without."], "caution": "Some of these results are doubtful; see the notes after them.", "structure": {"cell": {"a": 5.168, "c": 12.419}, "sites": [["Ba", "1a", 0, 0, 0], ["Ba", "2e", 0, 0.5, 0.5], ["Ba", "2h", 0.5, 0.5, 0.2436], ["Bi", "2g", 0, 0, 0.2889], ["O", "1d", 0.5, 0.5, 0.5], ["S", "1c", 0.5, 0.5, 0]], "relaxed_in": "r²SCAN+rVV10", "starting_structure": "a calculated one from the Alexandria database"}, "values": {"has_imaginary_modes": true, "most_imaginary_frequency_cm-1": -77, "most_imaginary_at": "Γ", "highest_frequency_cm-1": 382, "optical_frequencies_at_gamma_cm-1": [-77, -55, -55, 44, 44, 46, 46, 47, 61, 61, 75, 75, 76, 80, 80, 80, 93, 102, 102, 108, 122, 228, 228, 256], "highest_longitudinal_frequency_at_gamma_cm-1": 273, "frequencies_at_zone_boundary_cm-1": {"X": [-68, 12, 26, 46, 49, 50, 53, 57, 61, 64, 64, 67, 73, 80, 81, 82, 88, 89, 95, 102, 103, 107, 120, 144, 242, 248, 379], "R": [-64, 12, 26, 42, 45, 54, 58, 60, 62, 64, 69, 70, 70, 72, 76, 82, 87, 88, 92, 95, 108, 118, 128, 140, 239, 248, 378], "A": [-60, -60, 38, 49, 49, 50, 53, 54, 54, 59, 59, 60, 72, 72, 83, 83, 89, 89, 90, 102, 102, 119, 134, 170, 240, 382, 382], "M": [-60, -60, -8, 38, 51, 51, 55, 55, 57, 57, 58, 66, 72, 81, 81, 91, 91, 93, 93, 101, 101, 109, 120, 173, 243, 382, 382], "Z": [-55, -55, -38, 18, 18, 33, 33, 47, 47, 48, 54, 54, 59, 59, 74, 74, 81, 81, 84, 102, 102, 103, 107, 155, 228, 228, 272]}, "dispersion_cm-1": {"(ζ, 0, 0)": {"ζ = 0": [-77, -55, -33, 0, 0, 0, 44, 44, 46, 47, 47, 61, 62, 75, 76, 80, 80, 81, 85, 93, 102, 108, 118, 122, 228, 256, 264], "ζ = 1/4*": [-73, -42, 28, 29, 35, 46, 47, 49, 52, 58, 59, 67, 73, 74, 75, 76, 81, 83, 100, 101, 103, 112, 116, 129, 238, 247, 326], "ζ = 1/2": [-68, 12, 26, 46, 49, 50, 53, 57, 61, 64, 64, 67, 73, 80, 81, 82, 88, 89, 95, 102, 103, 107, 120, 144, 242, 248, 379]}, "(ζ, ζ, 0)": {"ζ = 0": [-77, -55, -33, 0, 0, 0, 44, 44, 46, 47, 47, 61, 62, 75, 76, 80, 80, 81, 85, 93, 102, 108, 118, 122, 228, 256, 264], "ζ = 1/4*": [-61, -48, -11, 38, 38, 47, 53, 54, 55, 59, 63, 71, 75, 76, 83, 83, 87, 88, 97, 99, 103, 111, 112, 145, 244, 309, 331], "ζ = 1/2": [-60, -60, -8, 38, 51, 51, 55, 55, 57, 57, 58, 66, 72, 81, 81, 91, 91, 93, 93, 101, 101, 109, 120, 173, 243, 382, 382]}, "(0, 0, ζ)": {"ζ = 0": [-55, -55, -46, 0, 0, 0, 44, 44, 46, 46, 47, 61, 61, 75, 75, 76, 80, 80, 86, 96, 102, 102, 108, 151, 228, 228, 273], "ζ = 1/4*": [-55, -55, -42, 12, 12, 24, 38, 38, 47, 51, 51, 60, 60, 67, 75, 75, 81, 81, 85, 100, 102, 102, 108, 153, 228, 228, 272], "ζ = 1/2": [-55, -55, -38, 18, 18, 33, 33, 47, 47, 48, 54, 54, 59, 59, 74, 74, 81, 81, 84, 102, 102, 103, 107, 155, 228, 228, 272]}}, "density_of_states": {"bin_width_cm-1": 20, "percent_of_modes": [1, 5, 21, 20, 17, 10, 3, 2, 1, 0, 0, 1, 4, 1, 1, 1, 1, 1, 2, 0], "percent_imaginary": 8.7}, "mean_frequency_cm-1": null, "zero_point_energy_meV_per_atom": null, "vibrational_entropy_J_per_K_mol_atoms": null, "isochoric_heat_capacity_J_per_K_mol_atoms": null}, "ground_state": {"method": "r²SCAN+rVV10", "program": "our DFT code", "energy_above_hull_meV_per_atom": 73, "magnetic_order": "none"}, "notes_on_the_results": {"notes": ["There are imaginary modes at 6 of the 6 wavevectors that were calculated. The lowest calculated mode is 77i cm⁻¹ at Γ. It has 70% of its kinetic energy on O and 30% on Ba, and moves the atoms mostly along c. O moves furthest. So the crystal would distort at 0 K, unless zero-point motion prevents it. Heat can make such a structure stable, which harmonic phonons can't show.", "The sums over the modes don't count as values, since they need every mode to be real. With every imaginary mode, which is 8.7% of all, taken as a real one of the same size, the sums over the zone give a mean frequency of 97 cm⁻¹, a zero-point energy of 18.1 meV per atom, and at 298 K an entropy of 49.5 and a heat capacity of 24.3 J/(K·mol of atoms). The lowest gap in the spectrum runs from 173 to 228 cm⁻¹."]}, "run_times": {"this_property": ["Our DFT code, r²SCAN+rVV10 single point (9 atoms, 256 k-points): 33 s on 4 vCPUs (Intel Xeon).", "Our DFT code, r²SCAN+rVV10 single point, 33 runs: from 32 s (9 atoms, 256 k-points) to 2.7 min (18 atoms, 128 k-points) on 16 vCPUs, summing to 36 min.", "Our DFT code, r²SCAN DFPT permittivity and Born charges with their ground state (9 atoms, 147 k-points, 1,176-point k-mesh for the density and further k-points of its own for the field's response): 3.2 min on 16 vCPUs (Intel Xeon).", "phonopy, phonon spectrum and thermal properties from given force constants (9 atoms): 2 s on 4 vCPUs (AMD EPYC).", "phonopy, phonon density of states from given force constants (9 atoms): 2 s on 4 vCPUs (AMD EPYC).", "phonopy, phonon dispersion from given force constants (9 atoms): 2 s on 4 vCPUs (AMD EPYC).", "Together these used 10 vCPU-hours."]}}